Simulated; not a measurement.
{"formula": "AlNbO4", "space_group": "I4_1md", "property": "lattice thermal conductivity", "of": {"temperature_K": 300}, "method": {"name": "the phonons' Boltzmann equation with three-phonon, four-phonon and isotope scattering, and wave-like tunnelling between branches, on forces from r²SCAN", "program": "The DFT code, phono3py 4.13 and FourPhonon 1.3, with our own scripts for the force constants", "known_error": "In our test of r²SCAN near 300 K on 7 crystals with such strongly damped phonons, it was typically a factor of 1.4 from the measured value, and mostly too low. Our tests had no runs at half the displacements."}, "notes": ["The crystal is taken as perfectly ordered, and any mixing of its elements on one kind of site, as in a solid solution, would usually lower the conductivity, and greatly if their masses differ widely.", "The conductivity is a mean over directions, for the perfect lattice as it is at 0 K, whether or not that survives to this temperature.", "The force constants were fitted to the forces in 118 randomly displaced supercells, with Born charges found by perturbation theory with r²SCAN.", "The strongest bonds set the cubic forces' share, which says little of a loosely held atom.", "The carriers' medians are weighted by the heat that each mode carries, and that of the free path needn't be the product of the other two. These medians follow whichever modes still carry the heat, so more scattering can raise them.", "Branches are counted from the lowest at each wavevector.", "The phonons' mesh has 686 wavevectors, and a listed mode's share of the heat is that of all its equivalent wavevectors together. The modes nearest Γ also stand for the longer waves that the mesh misses, so their shares, and those of the lowest frequencies, depend on the mesh. The four-phonon rates are sampled at random, so the lifetime and share of a mode that is scattered mostly that way can be far off.", "Tunnelling between branches is in the conductivity, and is left out of the shares of the heat and of the medians.", "An element's sites are numbered in the order in which the structure lists them.", "Wavevectors q are in the reciprocal axes of the conventional cell.", "The remaining notes are on the crystal's structure and ground state.", "The gap in r²SCAN is typically 20 to 30% too narrow, by our tests."], "caution": "Some of these results are doubtful; see the notes after them.", "values": {"conductivity_W_per_m_K": 4.0, "conductivity_by_axis_W_per_m_K": {"a": 4.3, "b": 4.3, "c": 3.2}, "isotopically_pure_conductivity_W_per_m_K": 4.0, "conductivity_in_100_nm_grains_W_per_m_K": 3.6, "conductivity_by_axis_within_one_100_nm_grain_W_per_m_K": {"a": 3.9, "b": 3.9, "c": 3.1}, "frequency_below_which_heat_is_carried_in_100_nm_grains_cm-1": {"50%": 112, "90%": 286}, "percent_of_heat_by_the_lowest_three_branches_in_100_nm_grains": 54, "lattice_thermal_diffusivity_mm2_per_s": 1.4, "isochoric_heat_capacity_MJ_per_m3_K": 2.87, "heat_carriers": {"median_free_path_nm": null, "median_speed_km_per_s": 4.2, "median_lifetime_ps": null, "percent_of_heat_capacity_that_carries_half_the_heat": null}, "frequency_below_which_heat_is_carried_cm-1": {"50%": 105, "90%": 275}, "percent_of_heat_by_frequency_cm-1": {"0 to 50": 7, "50 to 100": 38, "100 to 150": 20, "150 to 200": 13, "200 to 250": 10, "250 to 300": 6, "300 to 350": 2, "350 to 400": 2, "over 400": 4}, "percent_of_heat_by_branch": {"1": 32, "2": 16, "3": 9, "4": 9, "5": 8, "6": 5, "7 to 36": 21}, "modes_that_carry_the_most_heat": [{"branch": 1, "at": "q = (1/7, 0, 0)", "equivalent_wavevectors": 4, "frequency_cm-1": 24, "speed_km_per_s": 3.0, "lifetime_ps": null, "percent_of_heat": null}, {"branch": 1, "at": "q = (1/7, 1/7, 0)", "equivalent_wavevectors": 4, "frequency_cm-1": 51, "speed_km_per_s": 4.6, "lifetime_ps": null, "percent_of_heat": null}, {"branch": 4, "at": "q = (1/7, 0, 1/7)", "equivalent_wavevectors": 8, "frequency_cm-1": 100, "speed_km_per_s": 8.4, "lifetime_ps": null, "percent_of_heat": null}, {"branch": 3, "at": "q = (1/7, 0, 0)", "equivalent_wavevectors": 4, "frequency_cm-1": 68, "speed_km_per_s": 8.8, "lifetime_ps": null, "percent_of_heat": null}, {"branch": 4, "at": "q = (1/7, 1/7, 1/7)", "equivalent_wavevectors": 8, "frequency_cm-1": 112, "speed_km_per_s": 7.6, "lifetime_ps": null, "percent_of_heat": null}, {"branch": 1, "at": "q = (2/7, 1/7, 3/7)", "equivalent_wavevectors": 16, "frequency_cm-1": 64, "speed_km_per_s": 6.6, "lifetime_ps": null, "percent_of_heat": null}, {"branch": 1, "at": "q = (5/7, 1/7, 2/7)", "equivalent_wavevectors": 16, "frequency_cm-1": 67, "speed_km_per_s": 6.6, "lifetime_ps": null, "percent_of_heat": null}, {"branch": 3, "at": "q = (1/7, 1/7, 0)", "equivalent_wavevectors": 4, "frequency_cm-1": 80, "speed_km_per_s": 7.3, "lifetime_ps": null, "percent_of_heat": null}], "heat_capacity_weighted_anharmonic_linewidth_percent_of_frequency": 5.8, "cubic_forces_at_classical_thermal_displacements_percent_of_harmonic": 13, "four_phonon_percent_of_heat_carrying_phonons_scattering": 18, "tunnelling_percent_of_conductivity": 20}, "measured": ["Measured on NbAlO4 (C2/m): thermal conductivity 2 W/(m K) (polycrystal, 90.6% dense, 298 K, laser flash with DSC heat capacity)."], "structure": {"cell": {"a": 6.467, "c": 5.918}, "sites": [["Al", "4a", 0, 0, 0], ["Nb", "4a", 0, 0, 0.489], ["O", "8b", 0, 0.1945, 0.7653], ["O", "8b", 0, 0.1995, 0.2496]], "relaxed_in": "r²SCAN", "starting_structure": "a calculated one from the Alexandria database"}, "ground_state": {"method": "r²SCAN", "program": "dft", "energy_above_hull_meV_per_atom": 58, "magnetic_order": "none"}, "notes_on_the_results": {"notes": ["Each supercell was also run at half its displacements. The harmonic constants were fitted to the combination of both sets of forces in which the quartic ones cancel.", "The mean conductivity may not be converged, since in the relaxation-time approximation it changes by 18% between a coarser mesh of phonons and this one.", "The values along a and b are rough, since in the relaxation-time approximation they change by 22% between a coarser mesh of phonons and this one.", "In a piezoelectric crystal single modes' lifetimes are sensitive to the dynamical quadrupoles, which are left out. So the listed modes have no lifetimes or shares of the heat, and only the speed is given for the carriers.", "The conductivity would be 29% higher without four-phonon scattering, and 2% lower in the relaxation-time approximation.", "Our own correction for the longest sound waves, which phono3py's mesh samples poorly, gives 6% of the conductivity.", "The grains' walls are taken to scatter every phonon. The conductivity in grains includes 0.78 W/(m K) of tunnelling, which was calculated again with the walls' scattering added to the modes' widths. The values by axis within one grain include tunnelling.", "Tunnelling isn't calculated again for the mean values without four-phonon scattering and with one isotope of each element, but is held at 0.78 W/(m K).", "By the fitted force constants, the lowest optical mode at Γ is 74 cm⁻¹, moving the atoms mostly perpendicular to c, with 51% of its kinetic energy on Nb, 35% on O (23% on O2 and 11% on O1) and 14% on Al; and the lowest mode of the waves that double the cell, at q = (1/2, 0, 1/2), is 14 cm⁻¹, moving the atoms mostly perpendicular to c, with 89% of its kinetic energy on Nb. Under 40 cm⁻¹ the fit can be off by tens of cm⁻¹, and can hide a weak instability. A mode can be low because its atoms are heavy, so these shares needn't show which atom is held most loosely.", "At 300 K its phonons are strongly damped. Heat then also shifts their frequencies, which is left out, and can change the value by a third or more.", "In its harmonic spectrum, by frozen waves, a mode at Γ or on the zone's boundary is too soft, beside the calculation's noise, to be sure of its frequency or that it's real.", "The remaining notes are on the crystal's structure and ground state.", "The crystal lies 58 meV per atom above another structure of this formula, one from the Materials Project in space group C2/m."]}, "run_times": {"this_property": ["Drawing of randomly displaced supercells: 1 s on 4 vCPUs (AMD EPYC).", "r²SCAN single point, 48 runs: from 5 s (60 atoms, 2×2×2 k-mesh) to 20 s (48 atoms, 12 k-points) on 16 vCPUs, summing to 8.4 min.", "r²SCAN single point, 74 runs: from 8 s (36 atoms, 12 k-points) to 31 s (48 atoms, 9 k-points) on 4 vCPUs, summing to 24 min.", "r²SCAN DFPT permittivity and Born charges with their ground state (12 atoms, 5×5×5 k-mesh, further k-points of its own for the field's response): 10 s on 16 vCPUs (Intel Xeon).", "r²SCAN single point, 118 runs: from 9 s (36 atoms, 2×2×2 k-mesh) to 35 s (60 atoms, 9 k-points) on 4 vCPUs (Intel Xeon), summing to 42 min.", "phono3py and FourPhonon, phonon Boltzmann transport with three-phonon scattering and randomly sampled four-phonon processes, after a fit of force constants to given forces (12 atoms, 686 three-phonon q-points): 3.6 min on 16 vCPUs (Intel Xeon).", "Together these used 7.6 vCPU-hours."]}}